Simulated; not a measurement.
{"formula": "MnV2Se4", "space_group": "C2/m", "property": "phonon spectrum", "method": {"name": "harmonic phonons by finite displacements in r²SCAN", "program": "The DFT code for the forces and phonopy 4.13 for the interpolation, with our own scripts for the force constants and sums", "known_error": "In our tests of r²SCAN on magnetic insulators, mostly with a U, the highest optical frequency at Γ, without any longitudinal shift, was typically 1% from the measured one and at worst 35% (17 crystals), and the entropy, which lacks the spins' part, up to 22% too low (4)."}, "notes": ["The force constants are from frozen waves at 6 distinct wavevectors, on a superlattice that is at least 7 Å across.", "Its magnetic state has less symmetry than its space group, as has any distortion that comes with it, which can split modes, and where it makes two kinds of one named point, the softer is listed.", "The LO–TO splitting is from Born charges and ε∞ found by perturbation theory with PBEsol+U, on the crystal as relaxed in PBEsol+U, with a U of 3.9 eV on Mn and 2.4 eV on V, so the longitudinal modes and the highest frequency are less sure than the rest.", "The optical frequencies at Γ are without the shift of the longitudinal modes.", "On a superlattice under 10 Å across the displacements may be off by 5% or more, since it has few of the long waves on which they rest.", "The sums over the modes are given whether or not the crystal survives to each temperature, and leave out anharmonicity, thermal expansion and the spins' part.", "An instability between the calculated wavevectors could be missed, as could a weak one to a uniform strain.", "The Debye temperature is that of a Debye spectrum with the same mean frequency, and can lie far from the usual one, which rests on the sound waves.", "The dispersion's lines are in the reciprocal axes of the conventional cell, and run from Γ up to the wave that doubles the primitive cell. A point with * is interpolated, which is least sure for the lowest branches, and can make a real mode imaginary. At ζ = 0 the longitudinal modes have their shift for that direction. On a superlattice under 10 Å across, a low mode with * can be off by half or more, as one was in our test of HfVGe.", "Wavevectors q are in the reciprocal axes of the conventional cell.", "The remaining notes are on the crystal's structure and ground state.", "r²SCAN can choose the wrong magnetic order, or give one to a crystal that really has none."], "caution": "The crystal's structure or ground state is in some doubt; see the notes after the results.", "values": {"has_imaginary_modes": false, "highest_frequency_cm-1": 310, "optical_frequencies_at_gamma_cm-1": [99, 116, 117, 123, 144, 146, 148, 155, 162, 179, 192, 205, 224, 226, 232, 240, 277, 309], "highest_longitudinal_frequency_at_gamma_cm-1": 310, "frequencies_at_zone_boundary_cm-1": {"q = (1, 0, 0)": [45, 61, 83, 86, 88, 123, 130, 140, 142, 145, 159, 165, 185, 187, 200, 223, 224, 233, 251, 279, 310], "q = (1, 0, 1/2)": [59, 61, 88, 91, 100, 111, 117, 124, 146, 150, 162, 169, 178, 191, 203, 222, 230, 234, 246, 279, 298], "q = (0, 0, 1/2)": [64, 72, 74, 79, 116, 119, 121, 125, 148, 150, 155, 160, 180, 183, 197, 223, 231, 235, 254, 281, 295], "q = (1/2, 1/2, 1/2)": [92, 101, 114, 118, 119, 124, 131, 136, 149, 161, 164, 170, 178, 183, 198, 221, 224, 233, 239, 297, 301], "q = (1/2, 1/2, 0)": [96, 101, 110, 115, 121, 125, 136, 144, 153, 158, 169, 171, 175, 182, 188, 226, 230, 237, 241, 287, 290]}, "dispersion_cm-1": {"(ζ, 0, 0)": {"ζ = 0": [0, 0, 0, 99, 116, 117, 123, 144, 147, 148, 155, 177, 179, 192, 217, 223, 226, 232, 240, 277, 310], "ζ = 1/4*": [15, 18, 29, 97, 116, 118, 123, 138, 147, 154, 156, 171, 184, 190, 214, 224, 225, 232, 242, 277, 310], "ζ = 1/2*": [29, 36, 56, 92, 108, 120, 126, 134, 144, 157, 160, 163, 186, 189, 207, 224, 224, 233, 247, 278, 310], "ζ = 3/4*": [40, 52, 77, 86, 96, 122, 131, 134, 142, 153, 158, 165, 183, 189, 202, 224, 224, 233, 250, 279, 310], "ζ = 1": [45, 61, 83, 86, 88, 123, 130, 140, 142, 145, 159, 165, 185, 187, 200, 223, 224, 233, 251, 279, 310]}, "(0, ζ, 0)": {"ζ = 0": [0, 0, 0, 101, 117, 117, 123, 144, 146, 148, 162, 166, 179, 192, 205, 226, 226, 233, 240, 277, 309], "ζ = 1/4*": [56, 68, 101, 116, 118, 131, 135, 138, 140, 151, 154, 164, 175, 190, 197, 221, 230, 242, 248, 276, 298], "ζ = 1/2*": [100, 100, 105, 115, 124, 127, 132, 145, 154, 161, 164, 169, 179, 181, 187, 227, 230, 237, 241, 287, 290], "ζ = 3/4*": [77, 88, 91, 98, 119, 125, 138, 141, 151, 156, 163, 169, 176, 178, 185, 221, 234, 242, 247, 276, 298], "ζ = 1": [45, 61, 83, 86, 88, 123, 130, 140, 142, 145, 159, 165, 185, 187, 200, 223, 224, 233, 251, 279, 310]}, "(0, 0, ζ)": {"ζ = 0": [0, 0, 0, 99, 116, 117, 124, 144, 148, 150, 155, 167, 179, 192, 207, 223, 227, 232, 240, 277, 310], "ζ = 1/8*": [20, 22, 35, 98, 108, 116, 129, 142, 148, 152, 154, 165, 180, 193, 203, 223, 227, 233, 242, 277, 308], "ζ = 1/4*": [39, 42, 67, 94, 95, 116, 132, 135, 148, 153, 156, 162, 182, 192, 197, 223, 228, 234, 247, 279, 303], "ζ = 3/8*": [55, 60, 80, 87, 100, 116, 125, 134, 148, 151, 157, 160, 182, 185, 197, 223, 230, 235, 252, 281, 298], "ζ = 1/2": [64, 72, 74, 79, 116, 119, 121, 125, 148, 150, 155, 160, 180, 183, 197, 223, 231, 235, 254, 281, 295]}}, "density_of_states": {"bin_width_cm-1": 20, "percent_of_modes": [0, 0, 2, 4, 8, 11, 13, 13, 12, 10, 1, 13, 6, 2, 6, 1]}, "mean_frequency_cm-1": 169, "mean_frequency_by_element_cm-1": {"Mn": 139, "V": 218, "Se": 153}, "debye_temperature_of_the_mean_frequency_K": 325, "widest_gap_cm-1": 20, "branch_groups": [{"branches": 19, "range_cm-1": [0, 254], "kinetic_energy_percent": {"Se": 61, "V": 24, "Mn": 16}}, {"branches": 2, "range_cm-1": [274, 310], "kinetic_energy_percent": {"V": 76, "Se": 23}}], "zero_point_energy_meV_per_atom": 31.5, "vibrational_free_energy_meV_per_atom": {"50 K": 31, "100 K": 28, "200 K": 10, "298 K": -19, "600 K": -151, "1000 K": -385}, "vibrational_entropy_J_per_K_mol_atoms": {"50 K": 2.7, "100 K": 10.4, "200 K": 23.6, "298 K": 32.7, "600 K": 49.6, "1000 K": 62.2}, "isochoric_heat_capacity_J_per_K_mol_atoms": {"50 K": 6.5, "100 K": 15.6, "200 K": 21.8, "298 K": 23.4, "600 K": 24.6, "1000 K": 24.8}, "isochoric_specific_heat_at_298_K_J_per_g_K": 0.347, "mean_on_site_force_constant_N_per_m": {"Mn": 68, "V": 156, "Se": 121}, "rms_displacement_along_one_axis_at_298_K_Å": {"Mn": 0.101, "V": 0.08, "Se": 0.082}, "rms_displacement_along_one_axis_at_0_K_Å": {"Mn": 0.05, "V": 0.043, "Se": 0.04}, "rms_displacement_by_axis_at_298_K_Å": {"Mn": {"a": 0.097, "b": 0.105, "c": 0.106}, "V": {"a": 0.083, "b": 0.078, "c": 0.076}, "Se": {"a": 0.082, "b": 0.082, "c": 0.08}}}, "structure": {"cell": {"a": 13.545, "b": 3.687, "c": 6.245, "beta": 115.35}, "sites": [["Mn", "2a", 0, 0, 0], ["V", "4i", 0.2548, 0, 0.2949], ["Se", "4i", 0.1199, 0, 0.4633], ["Se", "4i", 0.3588, 0, 0.0167]], "relaxed_in": "r²SCAN", "starting_structure": "a calculated one from the Open Quantum Materials Database"}, "ground_state": {"method": "r²SCAN", "program": "dft", "energy_above_hull_meV_per_atom": 1, "magnetic_order": "antiferromagnetic"}, "notes_on_the_results": {"notes": ["The zone's boundary is listed only where a wave doubles the cell. The softest mode there has 71% of its kinetic energy on Se and 29% on V, and moves the atoms mostly along b.", "The forces are those of its calculated antiferromagnetic order at 0 K.", "The remaining notes are on the crystal's structure and ground state.", "In its magnetic order, a distortion shifts atoms by up to 0.02 Å, which is averaged out in the structure that is given.", "Without a U, the gap in r²SCAN of a compound with moments on an open d shell can be several times too narrow."]}, "run_times": {"this_property": ["r²SCAN single point, 113 runs (spin-polarised): from 35 s (14 atoms, 192 k-points) to 3.2 min (28 atoms, 96 k-points) on 16 vCPUs, summing to 3.1 h.", "PBEsol+U single point, 4 runs (14 atoms, spin-polarised): from 15 s to 20 s (both of those: 30 k-points) on 4 vCPUs (AMD EPYC), summing to 67 s.", "PBEsol+U single point, 2 runs (14 atoms, spin-polarised): 19 s (150 k-points) and 25 s (192 k-points) on 16 vCPUs (AMD EPYC).", "PBEsol+U search for the lowest filling of the orbitals, 2 runs (14 atoms, 8 k-points, spin-polarised, light settings): 15 to 62 s each on 4 vCPUs (AMD EPYC).", "PBEsol+U relaxation (14 atoms, 72 k-points, spin-polarised, 6 steps): 26 s on 16 vCPUs (AMD EPYC).", "PBEsol+U single point with band energies, 3 runs (14 atoms, 150 k-points, spin-polarised): from 19 s (bands at 24 k-points) to 62 s (bands at 159 k-points) on 16 vCPUs (AMD EPYC), summing to 1.8 min.", "PBEsol+U DFPT permittivity and Born charges with their ground state (14 atoms, 150 k-points, further k-points of its own for the field's response, spin-polarised): 2.2 min on 16 vCPUs (AMD EPYC).", "phonopy, phonon spectrum and thermal properties from given force constants (7 atoms): 4 s on 4 vCPUs (AMD EPYC).", "phonopy, phonon density of states from given force constants (7 atoms): 3 s on 4 vCPUs (AMD EPYC).", "phonopy, phonon dispersion from given force constants (7 atoms): 2 s on 4 vCPUs (AMD EPYC).", "Together these used 52 vCPU-hours."]}}